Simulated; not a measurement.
{"formula": "BaZr(PO4)2", "space_group": "C2/m", "property": "lattice thermal conductivity", "of": {"temperature_K": 300}, "method": {"name": "harmonic phonons by finite displacements in r²SCAN", "program": "Our DFT code for the forces and phonopy 4.13 for the interpolation, with our own scripts for the force constants and sums", "known_error": "In our tests of r²SCAN, 11 of 136 crystals with a measured structure had an imaginary mode, and in 7 crystals whose lowest mode was at 20i to 73i cm⁻¹, VASP's lay within 9 cm⁻¹ of it."}, "notes": ["Wavevectors q are in the reciprocal axes of the conventional cell.", "The remaining notes are on the crystal's structure and ground state.", "The gap in r²SCAN is typically 20 to 30% too narrow, by our tests."], "caution": "Some of these results are doubtful; see the notes after them.", "structure": {"cell": {"a": 8.564, "b": 5.334, "c": 7.911, "beta": 93.41}, "sites": [["Ba", "2a", 0, 0, 0], ["Zr", "2c", 0, 0, 0.5], ["P", "4i", 0.3638, 0, 0.7209], ["O", "4i", 0.2287, 0, 0.5846], ["O", "4i", 0.3125, 0, 0.9003], ["O", "8j", 0.0351, 0.2645, 0.3093]], "relaxed_in": "r²SCAN", "starting_structure": "a calculated one from the Materials Project"}, "values": {"conductivity_W_per_m_K": null}, "ground_state": {"method": "r²SCAN", "program": "our DFT code", "energy_above_hull_meV_per_atom": 0, "magnetic_order": "none"}, "notes_on_the_results": {"notes": ["No conductivity was calculated, since the Boltzmann equation needs every phonon to be real.", "There are imaginary modes at 3 of the 6 wavevectors that were calculated. The lowest calculated mode is 36i cm⁻¹ at q = (1, 0, 1/2). It has 69% of its kinetic energy on Ba and 30% on O, and moves the atoms mostly along b. Ba moves furthest. So the crystal would distort at 0 K, unless zero-point motion prevents it. Heat can make such a structure stable, which harmonic phonons can't show."]}, "run_times": {"this_property": ["Our DFT code, r²SCAN single point, 101 runs: from 12 s (12 atoms, 64 k-points) to 30 s (24 atoms, 32 k-points) on 4 vCPUs (AMD EPYC), summing to 38 min.", "Our DFT code, r²SCAN DFPT permittivity and Born charges with their ground state (12 atoms, 48 k-points, further k-points of its own for the field's response): 11 s on 16 vCPUs (AMD EPYC).", "phonopy, phonon spectrum and thermal properties from given force constants (12 atoms): 8 s on 4 vCPUs (Intel Xeon).", "phonopy, phonon density of states from given force constants (12 atoms): 4 s on 4 vCPUs (Intel Xeon).", "Together these used 2.6 vCPU-hours."]}}